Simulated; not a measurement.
{"formula": "Nb2PdPt6", "space_group": "C2/m", "property": "Bader charges", "method": {"name": "r²SCAN, with Bader's analysis of the density", "program": "our DFT code", "known_error": "In our tests on over 100 crystals, our DFT code's and VASP's mean charges of an element differed by 0.01 e in the median, and by about 0.3 e at most, in perchlorates, where our DFT code's match a calculation with all the electrons."}, "notes": ["Sites are numbered by element in the order of the structure's list, and are given only where an element's atoms differ by 0.05 e or more.", "A Bader charge is not an oxidation state: in a salt it's usually smaller, and in an alloy it also counts how the atoms share the space.", "Our own script averages the atoms' charges, and gives any maximum of the density on a bond between two like atoms of a non-metal or metalloid to those atoms.", "Electrons between the atoms, as in an electride, count as an atom's unless the density has a maximum there.", "The values leave out spin–orbit coupling."], "structure": {"cell": {"a": 12.003, "b": 3.904, "c": 6.325, "beta": 108.53}, "sites": [["Nb", "4i", 0.4396, 0, 0.6734], ["Pd", "2a", 0, 0, 0], ["Pt", "4i", 0.1023, 0, 0.6638], ["Pt", "4i", 0.22, 0, 0.3366], ["Pt", "4i", 0.3354, 0, 0.9953]], "relaxed_in": "r²SCAN", "starting_structure": "a calculated one from the Alexandria database"}, "values": {"mean_charges_e": {"Nb": 1.64, "Pd": -0.23, "Pt": -0.51}, "charges_of_unlike_sites_e": {"Pt1": -0.63, "Pt2": -0.48, "Pt3": -0.4}, "mean_basin_volumes_Å3": {"Nb": 11.8, "Pd": 14.5, "Pt": 17.1}}, "ground_state": {"method": "r²SCAN", "program": "our DFT code", "energy_above_hull_meV_per_atom": 68, "magnetic_order": "none"}, "run_times": {"this_property": ["Our DFT code, r²SCAN single point with Bader charges (9 atoms, 640 k-points): 15 s on 16 vCPUs (AMD EPYC)."]}}